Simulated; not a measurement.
{"formula": "CaPtAl5", "space_group": "P4/mmm", "property": "orbital make-up of the electronic states", "method": {"name": "r²SCAN, with Löwdin's projections of the states", "program": "our DFT code", "known_error": "In our tests on 61 crystals, our DFT code and VASP agreed within 0.05 eV on a centre and 1 point on a share nine times in ten, but another choice of orbitals often changes a share by 10 to 60% of itself, and typically moves a centre by 0.1 eV, or by 0.3 for an early metal's d and 0.7 for a metal's p."}, "notes": ["Our DFT code projects the states on free atoms' orbitals, made orthogonal by Löwdin's method, and our own script averages over energy, so counts and shares are approximate.", "A shell's centre is the mean energy of the middle 80% of its filled states, over all its element's atoms, and its marks are the means around their 10% and 90% points. Its count includes its share of the bonds, so a formally empty shell has one too.", "Energies are from the Fermi level, and states are counted down to −12 eV, or −17 for Al 3p. A shell may have gaps between its marks, so its centre is a mean and needn't be a level. Weight in a distant band can pull a mark far out, and the centre too.", "Densities of states are of both spins, and are converged to about 5%, except beside narrow peaks and in dips. Those at the Fermi level are averaged over about 0.1 eV, so beside a steep edge they take in its tail.", "The rest of the states lies in shells that aren't named, such as most elements' outer s, or in no orbital, as between the atoms. Most metals' empty p shells aren't projected on, so their neighbours' counts and shares take in part of that weight.", "The empty d shell of Ca is projected on for the shares, and not for the counts.", "The d shell of Ca is wide enough to take in part of the neighbours' states, so its weight at the Fermi level can be too high.", "These states are calculated without spin–orbit coupling, which would split Pt 5d."], "values": {"filled_shells": {"Pt 5d": {"electrons_per_atom": 9.0, "centre_eV": -5.02, "lower_mark_eV": -6.4, "upper_mark_eV": -3.1}, "Al 3p": {"electrons_per_atom": 2.2, "centre_eV": -3.48, "lower_mark_eV": -7.5, "upper_mark_eV": -0.8}}, "states_at_the_fermi_level_per_eV_per_atom": 0.24, "mean_states_per_eV_per_atom_in_ranges_from_the_fermi_level": {"−1.5 to 0 eV": 0.31, "−0.3 to 0 eV": 0.24, "0 to 0.3 eV": 0.25, "0 to 1.5 eV": 0.33}, "shares_at_the_fermi_level_percent": {"Al 3p": 59, "Ca 3d": 17, "Pt 5d": 8, "the rest": 16}, "states_at_the_fermi_level_per_eV_per_atom_of_its_element": {"Ca 3d": 0.29, "Pt 5d": 0.14, "Al 3p": 0.2}}, "structure": {"cell": {"a": 4.321, "c": 6.868}, "sites": [["Ca", "1a", 0, 0, 0], ["Pt", "1b", 0, 0, 0.5], ["Al", "1c", 0.5, 0.5, 0], ["Al", "4i", 0, 0.5, 0.2995]], "relaxed_in": "r²SCAN", "starting_structure": "a calculated one from the Alexandria database"}, "ground_state": {"method": "r²SCAN", "program": "our DFT code", "energy_above_hull_meV_per_atom": 95, "magnetic_order": "none"}, "notes_on_the_results": {"notes": ["Within 1.5 eV of the Fermi level the density of states, per eV and atom and averaged over about 0.1 eV, is highest (0.46) at +1.40 eV. Within 1.5 eV of the Fermi level it is lowest (0.24) at −0.05 eV."]}, "run_times": {"this_property": ["Our DFT code, r²SCAN single point with density of states, 2 runs (7 atoms, 320 k-points, 2,250-point k-mesh for the density of states): 30 to 32 s each on 4 vCPUs (Intel Xeon).", "Of these, the runs added for the analysis of the shells (methods run: r²SCAN) used 2.1 vCPU-minutes.", "Of these, the runs added for the analysis of the Fermi level (methods run: r²SCAN) used 2.0 vCPU-minutes.", "A calculation may also rest on runs that weren't added for it."]}}